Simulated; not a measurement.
{"pair": "P–Ga", "atomic_numbers": [15, 31], "series": ["Short-range repulsion between P and another atom", "Short-range repulsion between Ga and another atom"], "about": "The energy of two neutral atoms as they're pushed together, over that of the separate atoms in the same method. It sets how an ion scatters and slows in plasma etching, sputtering and implantation. Each value is that of the lowest electronic state found with the nuclei at rest. A real collision can be too fast to stay in that state, and can eject electrons, and in a solid the neighbours change the last few eV.", "method": "All-electron calculations in PySCF, spin-unrestricted, with scalar relativity (spin-free X2C), Gaussian nuclei, density fitting and no spin–orbit coupling. The basis is Dyall's uncontracted all-electron triple-zeta one, to which we added even-tempered diffuse functions, and d and f functions in its gaps. It has no counterpoise correction. Of the functionals, r²SCAN is the main one, and only ωB97M-V has a term for dispersion.", "search": "At each distance r²SCAN searched the spins and the numbers of filled σ, π, δ and φ orbitals, in the like double-zeta basis, with real orbitals and the symmetry C2v. It moved one electron at a time, tried the neighbouring distances' configurations and orbitals, and tried opposite spins on the two atoms. The other methods ranked up to twelve of its configurations within 2 eV of its lowest, in that basis. Its own lowest few and each of theirs were then run in the triple-zeta basis, where each method gives its lowest. They all start from r²SCAN's orbitals, so they can miss a state that it puts higher or lacks, as where Hartree–Fock would part the two spins further, or slide into another of the same symmetry. No solution's stability was tested, so one may be a saddle point, and too high. For each free atom, up to eight within 2 eV were run in every method. A d-block atom was also run from every high-spin filling of its s and d orbitals, and of their hybrids. Under about 100 eV, Hartree–Fock then made a like search of its own for the pair, and gives the lower of its two results. MP2 and CCSD(T) weren't run on that search's states.", "correlated_methods": "CCSD(T) is unrestricted MP2 in the triple-zeta basis, plus the difference between CCSD(T) and MP2 in the double-zeta one, without its highest empty orbitals. For the pair it's the lowest over the configurations that are lowest in r²SCAN, ωB97M-V or MP2. A run with an amplitude over 0.6 has broken down, and isn't counted, for the pair or for an atom. CCSD(T) also needs the same Hartree–Fock determinant in both bases. So under 100 eV it isn't given where a jump in the difference between their MP2 correlation energies suggests otherwise, as at about 0.2% of points. MP2 and CCSD(T) correlate the outer 34 of the 46 electrons, and are given only at distances where a gap still lies between those and the rest. In MP2 tests of four heavy pairs that freeze shallow shells, that raised the repulsion by up to 4% at 20 to 110 eV, and by up to 16% at a few eV.", "formulas": "ZBL, Kr–C and Molière aren't calculations of this pair. They're the general screened Coulomb formulas that simulators of sputtering and implantation use, with the last two on Firsov's screening length, as in SDTrimSP's manual (Mutzke et al., report IPP 2019-02).", "numerical_checks": "A sample of 89 pairs was searched again, about twice as widely. Atoms with open d shells are the hardest to search, and there is one such atom in 39 of those pairs, and two in 14. Of the sample's 1845 distances, the second search was over 0.05 eV lower at 5 (at worst by 0.08 eV, for Mg–La at 2.2 Å, or 4% of its energy of 2.11 eV), and the first at 4 (at worst by 0.12 eV, for Br–Zr at 2 Å, or 7.1% of its energy of -1.67 eV). At 24 test geometries of 12 pairs, a much finer grid, exact integrals on the same density, and dropping fewer nearly dependent functions each moved r²SCAN's repulsion by at most 0.004 eV, and at most 0.7%.", "lab_check": "This sort of pair hasn't been checked against measurements, which we have only for pairs of noble gases. Pairs of noble gases missed our check against 26 curves of 14 pairs, which were fitted to the scattering of fast beams between 1954 and 1974, and mostly come from one review (Leonas, Sov. Phys. Usp. 15, 266 (1973)). At the middles of those curves, from 0.4 to 78 eV, r²SCAN's closest approach is off by a mean 5.4% (the mark was 5%, the signed mean is +3.7% and the worst 13%), CCSD(T)'s by 5.4% and the ZBL formula's by 9.7%. In its changes between pairs, of a mean 0.61 Å, r²SCAN is off by 21% (the mark was a third), with the right sign in 219 of the 222 over 0.1 Å.", "free_atoms_in_r²SCAN": {"P": {"spin": 3, "highest_filled_level_eV": -6.68}, "Ga": {"spin": 1, "highest_filled_level_eV": -3.18}}, "energies_eV": [{"distance_Å": 0.2, "r²SCAN": 8828.4, "LDA": 8811.2, "PBE0": 8825.0, "ωB97M-V": 8829.0, "Hartree–Fock": 8835.3, "MP2": 8831.4, "CCSD(T)": 8831.1, "ZBL": 8673.2, "Kr–C": 8762.3, "Molière": 8481.0}, {"distance_Å": 0.25, "r²SCAN": 5519.4, "LDA": 5505.8, "PBE0": 5517.0, "ωB97M-V": 5520.5, "Hartree–Fock": 5525.3, "MP2": 5522.1, "CCSD(T)": 5521.5, "ZBL": 5388.9, "Kr–C": 5510.8, "Molière": 5428.8}, {"distance_Å": 0.3, "r²SCAN": 3588.9, "LDA": 3577.0, "PBE0": 3587.6, "ωB97M-V": 3590.4, "Hartree–Fock": 3598.0, "MP2": 3591.7, "CCSD(T)": 3592.0, "ZBL": 3541.0, "Kr–C": 3666.4, "Molière": 3708.6}, {"distance_Å": 0.35, "r²SCAN": 2412.8, "LDA": 2403.2, "PBE0": 2411.6, "ωB97M-V": 2414.1, "Hartree–Fock": 2418.3, "MP2": 2414.8, "CCSD(T)": 2414.8, "ZBL": 2425.2, "Kr–C": 2537.9, "Molière": 2652.4}, {"distance_Å": 0.4, "r²SCAN": 1686.0, "LDA": 1678.0, "PBE0": 1685.0, "ωB97M-V": 1687.3, "Hartree–Fock": 1690.0, "MP2": 1687.6, "CCSD(T)": 1687.4, "ZBL": 1715.7, "Kr–C": 1810.2, "Molière": 1960.8}, {"distance_Å": 0.45, "r²SCAN": 1222.7, "LDA": 1215.4, "PBE0": 1221.6, "ωB97M-V": 1223.2, "Hartree–Fock": 1226.2, "MP2": 1223.5, "CCSD(T)": 1223.3, "ZBL": 1245.8, "Kr–C": 1322.1, "Molière": 1485.2}, {"distance_Å": 0.5, "r²SCAN": 912.6, "LDA": 906.1, "PBE0": 911.8, "ωB97M-V": 913.1, "Hartree–Fock": 916.6, "MP2": 913.5, "CCSD(T)": 913.4, "ZBL": 924.4, "Kr–C": 984.8, "Molière": 1145.6}, {"distance_Å": 0.6, "r²SCAN": 517.1, "LDA": 512.1, "PBE0": 517.1, "ωB97M-V": 517.8, "Hartree–Fock": 522.2, "MP2": 517.6, "CCSD(T)": 518.2, "ZBL": 535.5, "Kr–C": 572.9, "Molière": 708.5}, {"distance_Å": 0.7, "r²SCAN": 289.9, "LDA": 286.5, "PBE0": 290.1, "ωB97M-V": 290.5, "Hartree–Fock": 293.3, "MP2": 289.9, "CCSD(T)": 290.3, "ZBL": 326.7, "Kr–C": 350.3, "Molière": 453.8}, {"distance_Å": 0.8, "r²SCAN": 169.0, "LDA": 166.4, "PBE0": 169.4, "ωB97M-V": 169.6, "Hartree–Fock": 172.0, "MP2": 168.9, "CCSD(T)": 169.3, "ZBL": 207.1, "Kr–C": 222.6, "Molière": 297.7}, {"distance_Å": 0.9, "r²SCAN": 103.4, "LDA": 101.2, "PBE0": 103.9, "ωB97M-V": 104.0, "Hartree–Fock": 106.5, "MP2": 103.3, "CCSD(T)": 103.8, "ZBL": 135.3, "Kr–C": 145.7, "Molière": 198.6}, {"distance_Å": 1.0, "r²SCAN": 65.72, "LDA": 63.81, "PBE0": 66.2, "ωB97M-V": 66.22, "Hartree–Fock": 68.95, "MP2": 65.64, "CCSD(T)": 66.15, "ZBL": 90.51, "Kr–C": 97.62, "Molière": 134.2}, {"distance_Å": 1.1, "r²SCAN": 42.57, "LDA": 40.82, "PBE0": 43.02, "ωB97M-V": 42.99, "Hartree–Fock": 45.94, "MP2": 42.49, "CCSD(T)": 43.04, "ZBL": 61.78, "Kr–C": 66.6, "Molière": 91.64}, {"distance_Å": 1.2, "r²SCAN": 27.5, "LDA": 25.86, "PBE0": 27.92, "ωB97M-V": 27.86, "Hartree–Fock": 30.96, "MP2": 27.42, "CCSD(T)": 27.99, "ZBL": 42.91, "Kr–C": 46.1, "Molière": 63.1}, {"distance_Å": 1.3, "r²SCAN": 17.35, "LDA": 15.8, "PBE0": 17.72, "ωB97M-V": 17.67, "Hartree–Fock": 20.82, "MP2": 17.26, "CCSD(T)": 17.83, "ZBL": 30.27, "Kr–C": 32.27, "Molière": 43.76}, {"distance_Å": 1.4, "r²SCAN": 10.44, "LDA": 8.991, "PBE0": 10.78, "ωB97M-V": 10.73, "Hartree–Fock": 13.83, "MP2": 10.35, "CCSD(T)": 10.88, "ZBL": 21.66, "Kr–C": 22.8, "Molière": 30.52}, {"distance_Å": 1.5, "r²SCAN": 5.796, "LDA": 4.433, "PBE0": 6.091, "ωB97M-V": 6.066, "Hartree–Fock": 9.033, "MP2": 5.695, "CCSD(T)": 6.168, "ZBL": 15.7, "Kr–C": 16.23, "Molière": 21.4}, {"distance_Å": 1.6, "r²SCAN": 2.742, "LDA": 1.462, "PBE0": 3.003, "ωB97M-V": 2.998, "Hartree–Fock": 5.81, "MP2": 2.635, "CCSD(T)": 3.052, "ZBL": 11.52, "Kr–C": 11.63, "Molière": 15.07}, {"distance_Å": 1.8, "r²SCAN": -0.348, "LDA": -1.488, "PBE0": -0.138, "ωB97M-V": -0.114, "Hartree–Fock": 1.696, "MP2": -0.447, "CCSD(T)": -0.143, "ZBL": 6.411, "Kr–C": 6.051, "Molière": 7.561}, {"distance_Å": 2.0, "r²SCAN": -1.821, "LDA": -2.519, "PBE0": -1.661, "ωB97M-V": -1.588, "Hartree–Fock": 0.054, "MP2": -1.407, "CCSD(T)": -1.374, "ZBL": 3.706, "Kr–C": 3.197, "Molière": 3.841}], "closest_approach": {"about": "The turning point of a head-on collision with that energy in the centre-of-mass frame, by interpolating each method's energies.", "values": [{"energy_eV": 1, "distance_Å": {"r²SCAN": 1.692, "LDA": 1.621, "PBE0": 1.708, "ωB97M-V": 1.709, "Hartree–Fock": 1.849, "MP2": 1.68, "CCSD(T)": 1.705, "ZBL": 2.528, "Kr–C": 2.373, "Molière": 2.406}, "formulas'_errors_in_%_of_r²SCAN's_distance": {"ZBL": 49.4, "Kr–C": 40.2, "Molière": 42.2}, "of_the_methods_but_Hartree–Fock": {"spread_in_%_of_r²SCAN's_distance": 5.2, "against_ZBL": "all stop the atoms closer together"}}, {"energy_eV": 3, "distance_Å": {"r²SCAN": 1.589, "LDA": 1.542, "PBE0": 1.6, "ωB97M-V": 1.6, "Hartree–Fock": 1.722, "MP2": 1.585, "CCSD(T)": 1.602, "ZBL": 2.08, "Kr–C": 2.02, "Molière": 2.074}, "formulas'_errors_in_%_of_r²SCAN's_distance": {"ZBL": 30.9, "Kr–C": 27.1, "Molière": 30.5}, "of_the_methods_but_Hartree–Fock": {"spread_in_%_of_r²SCAN's_distance": 3.8, "against_ZBL": "all stop the atoms closer together"}}, {"energy_eV": 10, "distance_Å": {"r²SCAN": 1.408, "LDA": 1.382, "PBE0": 1.414, "ωB97M-V": 1.413, "Hartree–Fock": 1.476, "MP2": 1.406, "CCSD(T)": 1.416, "ZBL": 1.647, "Kr–C": 1.646, "Molière": 1.718}, "formulas'_errors_in_%_of_r²SCAN's_distance": {"ZBL": 17.0, "Kr–C": 16.9, "Molière": 22.0}, "of_the_methods_but_Hartree–Fock": {"spread_in_%_of_r²SCAN's_distance": 2.4, "against_ZBL": "all stop the atoms closer together"}}, {"energy_eV": 30, "distance_Å": {"r²SCAN": 1.18, "LDA": 1.168, "PBE0": 1.184, "ωB97M-V": 1.183, "Hartree–Fock": 1.208, "MP2": 1.18, "CCSD(T)": 1.184, "ZBL": 1.303, "Kr–C": 1.321, "Molière": 1.405}, "formulas'_errors_in_%_of_r²SCAN's_distance": {"ZBL": 10.4, "Kr–C": 11.9, "Molière": 19.0}, "of_the_methods_but_Hartree–Fock": {"spread_in_%_of_r²SCAN's_distance": 1.4, "against_ZBL": "all stop the atoms closer together"}}, {"energy_eV": 100, "distance_Å": {"r²SCAN": 0.907, "LDA": 0.903, "PBE0": 0.908, "ωB97M-V": 0.908, "Hartree–Fock": 0.914, "MP2": 0.907, "CCSD(T)": 0.908, "ZBL": 0.975, "Kr–C": 0.994, "Molière": 1.077}, "formulas'_errors_in_%_of_r²SCAN's_distance": {"ZBL": 7.4, "Kr–C": 9.6, "Molière": 18.7}, "of_the_methods_but_Hartree–Fock": {"spread_in_%_of_r²SCAN's_distance": 0.6, "against_ZBL": "all stop the atoms closer together"}}, {"energy_eV": 300, "distance_Å": {"r²SCAN": 0.694, "LDA": 0.692, "PBE0": 0.694, "ωB97M-V": 0.694, "Hartree–Fock": 0.696, "MP2": 0.694, "CCSD(T)": 0.694, "ZBL": 0.718, "Kr–C": 0.733, "Molière": 0.798}, "formulas'_errors_in_%_of_r²SCAN's_distance": {"ZBL": 3.5, "Kr–C": 5.7, "Molière": 15.0}, "of_the_methods_but_Hartree–Fock": {"spread_in_%_of_r²SCAN's_distance": 0.3, "against_ZBL": "all stop the atoms closer together"}}, {"energy_eV": 1000, "distance_Å": {"r²SCAN": 0.4842, "LDA": 0.483, "PBE0": 0.4841, "ωB97M-V": 0.4843, "Hartree–Fock": 0.4849, "MP2": 0.4844, "CCSD(T)": 0.4843, "ZBL": 0.4865, "Kr–C": 0.4973, "Molière": 0.527}, "formulas'_errors_in_%_of_r²SCAN's_distance": {"ZBL": 0.5, "Kr–C": 2.7, "Molière": 8.9}, "of_the_methods_but_Hartree–Fock": {"spread_in_%_of_r²SCAN's_distance": 0.3, "against_ZBL": "all stop the atoms closer together"}}, {"energy_eV": 3000, "distance_Å": {"r²SCAN": 0.322, "LDA": 0.3216, "PBE0": 0.322, "ωB97M-V": 0.3221, "Hartree–Fock": 0.3223, "MP2": 0.3221, "CCSD(T)": 0.3221, "ZBL": 0.3213, "Kr–C": 0.3267, "Molière": 0.331}, "formulas'_errors_in_%_of_r²SCAN's_distance": {"ZBL": -0.2, "Kr–C": 1.5, "Molière": 2.8}, "of_the_methods_but_Hartree–Fock": {"spread_in_%_of_r²SCAN's_distance": 0.2, "against_ZBL": "all stop the atoms farther apart"}}]}, "momentum_transfer_cross_section": {"about": "The classical scattering integral of 1 − cos θ over the impact area, at that energy in the centre-of-mass frame, by our own quadrature. A calculated curve counts only where it's positive, so the pair's attraction is left out. The nuclear stopping is the energy that the moving atom loses to one at rest, integrated over the impact area, and so is that area times half its loss in a head-on collision. It's for the elements' mean masses, and leaves out electronic stopping.", "values": [{"energy_eV": 100, "area_Å²": {"r²SCAN": 3.09, "LDA": 3.06, "PBE0": 3.1, "ωB97M-V": 3.1, "Hartree–Fock": 3.16, "MP2": 3.09, "CCSD(T)": 3.1, "ZBL": 3.58, "Kr–C": 3.72, "Molière": 4.32}, "formulas'_errors_in_%_of_r²SCAN's_area": {"ZBL": 15.7, "Kr–C": 20.4, "Molière": 39.7}, "nuclear_stopping": {"P on Ga": {"energy_in_the_laboratory_eV": 144, "eV_Å²": {"r²SCAN": 190.0, "ZBL": 220.0}}, "Ga on P": {"energy_in_the_laboratory_eV": 325, "eV_Å²": {"r²SCAN": 428.0, "ZBL": 496.0}}}}, {"energy_eV": 300, "area_Å²": {"r²SCAN": 1.82, "LDA": 1.81, "PBE0": 1.83, "ωB97M-V": 1.83, "Hartree–Fock": 1.83, "MP2": 1.82, "CCSD(T)": 1.83, "ZBL": 2.01, "Kr–C": 2.1, "Molière": 2.49}, "formulas'_errors_in_%_of_r²SCAN's_area": {"ZBL": 10.4, "Kr–C": 15.2, "Molière": 36.6}, "nuclear_stopping": {"P on Ga": {"energy_in_the_laboratory_eV": 433, "eV_Å²": {"r²SCAN": 337.0, "ZBL": 372.0}}, "Ga on P": {"energy_in_the_laboratory_eV": 975, "eV_Å²": {"r²SCAN": 758.0, "ZBL": 836.0}}}}, {"energy_eV": 1000, "area_Å²": {"r²SCAN": 0.951, "LDA": 0.946, "PBE0": 0.951, "ωB97M-V": 0.951, "Hartree–Fock": 0.954, "MP2": 0.951, "CCSD(T)": 0.952, "ZBL": 0.969, "Kr–C": 1.01, "Molière": 1.18}, "formulas'_errors_in_%_of_r²SCAN's_area": {"ZBL": 1.9, "Kr–C": 6.6, "Molière": 23.6}, "nuclear_stopping": {"P on Ga": {"energy_in_the_laboratory_eV": 1444, "eV_Å²": {"r²SCAN": 585.0, "ZBL": 596.0}}, "Ga on P": {"energy_in_the_laboratory_eV": 3251, "eV_Å²": {"r²SCAN": 1320.0, "ZBL": 1340.0}}}}, {"energy_eV": 3000, "area_Å²": {"r²SCAN": 0.445, "LDA": 0.444, "PBE0": 0.445, "ωB97M-V": 0.445, "Hartree–Fock": 0.446, "MP2": 0.445, "CCSD(T)": 0.445, "ZBL": 0.447, "Kr–C": 0.466, "Molière": 0.502}, "formulas'_errors_in_%_of_r²SCAN's_area": {"ZBL": 0.5, "Kr–C": 4.6, "Molière": 12.7}, "nuclear_stopping": {"P on Ga": {"energy_in_the_laboratory_eV": 4333, "eV_Å²": {"r²SCAN": 821.0, "ZBL": 825.0}}, "Ga on P": {"energy_in_the_laboratory_eV": 9753, "eV_Å²": {"r²SCAN": 1850.0, "ZBL": 1860.0}}}}]}, "electronic_states": {"about": "In r²SCAN. The screening is the energy as a share of the bare nuclei's repulsion. The spin is the excess of electrons with one spin over those with the other, or 2S. Where S² is well over S(S + 1), the determinant mixes several spin states, and its spin needn't be the true ground state's. Other methods' spins are given where their lowest configuration's differs. A dipole is positive if the second atom's end is. The next configuration's energy is over the lowest's, and is given only where one that was run lies within 1 eV. It has to differ in its numbers of σ, π, δ or φ electrons, or of doubly filled orbitals.", "values": [{"distance_Å": 0.2, "screening": 0.264, "electrons": "21 σ, 20 π, 5 δ", "spin": 2, "S²": 2.0, "highest_filled_level_eV": -4.17, "dipole_D": 0.13, "starts_tried": 15}, {"distance_Å": 0.25, "screening": 0.206, "electrons": "21 σ, 20 π, 5 δ", "spin": 2, "S²": 2.01, "highest_filled_level_eV": -3.63, "dipole_D": -0.05, "starts_tried": 19}, {"distance_Å": 0.3, "screening": 0.161, "electrons": "20 σ, 22 π, 4 δ", "spin": 2, "S²": 2.01, "highest_filled_level_eV": -2.99, "dipole_D": -3.77, "starts_tried": 16}, {"distance_Å": 0.35, "screening": 0.126, "electrons": "20 σ, 22 π, 4 δ", "spin": 2, "S²": 2.01, "highest_filled_level_eV": -2.83, "dipole_D": -3.82, "starts_tried": 16}, {"distance_Å": 0.4, "screening": 0.101, "electrons": "20 σ, 22 π, 4 δ", "spin": 2, "S²": 2.01, "highest_filled_level_eV": -2.69, "dipole_D": -3.69, "next_configuration_eV": 0.23, "starts_tried": 15}, {"distance_Å": 0.45, "screening": 0.0822, "electrons": "22 σ, 20 π, 4 δ", "spin": 0, "S²": 0.0, "highest_filled_level_eV": -2.88, "dipole_D": -0.02, "spin_in_other_methods": {"Hartree–Fock": 2}, "next_configuration_eV": 0.12, "starts_tried": 15}, {"distance_Å": 0.5, "screening": 0.0681, "electrons": "22 σ, 20 π, 4 δ", "spin": 0, "S²": 0.0, "highest_filled_level_eV": -3.92, "dipole_D": 0.74, "starts_tried": 8}, {"distance_Å": 0.6, "screening": 0.0463, "electrons": "22 σ, 20 π, 4 δ", "spin": 0, "S²": 0.0, "highest_filled_level_eV": -7.45, "dipole_D": 0.09, "starts_tried": 6}, {"distance_Å": 0.7, "screening": 0.0303, "electrons": "22 σ, 20 π, 4 δ", "spin": 0, "S²": 0.0, "highest_filled_level_eV": -7.49, "dipole_D": 0.03, "starts_tried": 5}, {"distance_Å": 0.8, "screening": 0.0202, "electrons": "22 σ, 20 π, 4 δ", "spin": 0, "S²": 0.0, "highest_filled_level_eV": -7.66, "dipole_D": 0.19, "starts_tried": 5}, {"distance_Å": 0.9, "screening": 0.0139, "electrons": "22 σ, 20 π, 4 δ", "spin": 0, "S²": 0.0, "highest_filled_level_eV": -7.8, "dipole_D": 0.35, "starts_tried": 5}, {"distance_Å": 1.0, "screening": 0.00982, "electrons": "22 σ, 20 π, 4 δ", "spin": 0, "S²": 0.0, "highest_filled_level_eV": -7.89, "dipole_D": 0.55, "starts_tried": 5}, {"distance_Å": 1.1, "screening": 0.00699, "electrons": "22 σ, 20 π, 4 δ", "spin": 0, "S²": 0.0, "highest_filled_level_eV": -7.56, "dipole_D": 0.8, "starts_tried": 5}, {"distance_Å": 1.2, "screening": 0.00493, "electrons": "22 σ, 20 π, 4 δ", "spin": 0, "S²": 0.0, "highest_filled_level_eV": -7.25, "dipole_D": 1.11, "starts_tried": 5}, {"distance_Å": 1.3, "screening": 0.00337, "electrons": "22 σ, 20 π, 4 δ", "spin": 0, "S²": 0.0, "highest_filled_level_eV": -6.95, "dipole_D": 1.44, "starts_tried": 7}, {"distance_Å": 1.4, "screening": 0.00218, "electrons": "22 σ, 20 π, 4 δ", "spin": 0, "S²": 0.0, "highest_filled_level_eV": -6.68, "dipole_D": 1.77, "starts_tried": 7}, {"distance_Å": 1.5, "screening": 0.0013, "electrons": "22 σ, 20 π, 4 δ", "spin": 0, "S²": 0.0, "highest_filled_level_eV": -6.43, "dipole_D": 2.06, "starts_tried": 7}, {"distance_Å": 1.6, "screening": 0.000655, "electrons": "22 σ, 20 π, 4 δ", "spin": 0, "S²": 0.0, "highest_filled_level_eV": -6.2, "dipole_D": 2.32, "next_configuration_eV": 0.85, "starts_tried": 7}, {"distance_Å": 1.8, "screening": -9.35e-05, "electrons": "23 σ, 19 π, 4 δ", "spin": 2, "S²": 2.01, "highest_filled_level_eV": -5.7, "dipole_D": 1.2, "spin_in_other_methods": {"LDA": 0, "ωB97M-V": 0, "MP2": 0, "CCSD(T)": 0}, "next_configuration_eV": 0.02, "starts_tried": 12}, {"distance_Å": 2.0, "screening": -0.000544, "electrons": "23 σ, 19 π, 4 δ", "spin": 2, "S²": 2.01, "highest_filled_level_eV": -5.5, "dipole_D": 1.62, "next_configuration_eV": 0.64, "starts_tried": 16}]}, "convergence_with_the_basis": [{"distance_Å": 0.3, "r²SCAN_eV": {"double_zeta": 3633.0, "triple_zeta": 3588.9, "quadruple_zeta": 3585.8}, "triple_over_quadruple_in_%": 0.1}, {"distance_Å": 0.7, "r²SCAN_eV": {"double_zeta": 292.4, "triple_zeta": 289.9, "quadruple_zeta": 289.7}, "triple_over_quadruple_in_%": 0.1}, {"distance_Å": 1.2, "r²SCAN_eV": {"double_zeta": 27.88, "triple_zeta": 27.5, "quadruple_zeta": 27.38}, "triple_over_quadruple_in_%": 0.5}, {"distance_Å": 1.6, "r²SCAN_eV": {"double_zeta": 2.853, "triple_zeta": 2.742, "quadruple_zeta": 2.716}, "triple_over_quadruple_in_%": 0.9}], "against_VASP": {"about": "How close VASP's PAW files can come. These are other runs than those above: r²SCAN without spin and with Fermi smearing of 0.3 eV, for the pair and its atoms, so that both codes treat spin and occupations alike. The values are free energies. VASP had its PBE-made files, a cubic box of 11 Å and the stated cutoff. Its error is against PySCF with all electrons, and includes those of its frozen cores, its overlapping spheres, its cutoff and its box, and that of PySCF's basis. The box's reached 3.5% in tests with Cs, at 3 eV. VASP's error is given as a percentage only where the all-electron repulsion is over 3 eV. A null is a run that didn't converge or finish, as VASP's may not where its spheres overlap far.", "values": [{"distance_Å": 0.8, "all_electrons_eV": 168.0, "VASP_eV": {"P and Ga at 400 eV": 112.0, "P and Ga_d at 400 eV": 139.6, "P_h and Ga_sv_GW at 900 eV": 106.5}, "error_in_%": {"P and Ga at 400 eV": -33.3, "P and Ga_d at 400 eV": -16.9, "P_h and Ga_sv_GW at 900 eV": -36.6}}, {"distance_Å": 0.9, "all_electrons_eV": 102.4, "VASP_eV": {"P and Ga at 400 eV": 82.64, "P and Ga_d at 400 eV": 91.35, "P_h and Ga_sv_GW at 900 eV": 74.94}, "error_in_%": {"P and Ga at 400 eV": -19.3, "P and Ga_d at 400 eV": -10.8, "P_h and Ga_sv_GW at 900 eV": -26.8}}, {"distance_Å": 1.0, "all_electrons_eV": 64.76, "VASP_eV": {"P and Ga at 400 eV": 59.82, "P and Ga_d at 400 eV": 60.91, "P_h and Ga_sv_GW at 900 eV": 54.52}, "error_in_%": {"P and Ga at 400 eV": -7.6, "P and Ga_d at 400 eV": -5.9, "P_h and Ga_sv_GW at 900 eV": -15.8}}, {"distance_Å": 1.1, "all_electrons_eV": 41.61, "VASP_eV": {"P and Ga at 400 eV": 42.1, "P and Ga_d at 400 eV": 40.79, "P_h and Ga_sv_GW at 900 eV": 38.72}, "error_in_%": {"P and Ga at 400 eV": 1.2, "P and Ga_d at 400 eV": -2.0, "P_h and Ga_sv_GW at 900 eV": -6.9}}, {"distance_Å": 1.2, "all_electrons_eV": 26.54, "VASP_eV": {"P and Ga at 400 eV": 28.47, "P and Ga_d at 400 eV": 26.79, "P_h and Ga_sv_GW at 900 eV": 26.03}, "error_in_%": {"P and Ga at 400 eV": 7.3, "P and Ga_d at 400 eV": 1.0, "P_h and Ga_sv_GW at 900 eV": -1.9}}, {"distance_Å": 1.3, "all_electrons_eV": 16.38, "VASP_eV": {"P and Ga at 400 eV": 18.21, "P and Ga_d at 400 eV": 16.83, "P_h and Ga_sv_GW at 900 eV": 16.34}, "error_in_%": {"P and Ga at 400 eV": 11.2, "P and Ga_d at 400 eV": 2.7, "P_h and Ga_sv_GW at 900 eV": -0.2}}, {"distance_Å": 1.4, "all_electrons_eV": 9.46, "VASP_eV": {"P and Ga at 400 eV": 10.77, "P and Ga_d at 400 eV": 9.785, "P_h and Ga_sv_GW at 900 eV": 9.425}, "error_in_%": {"P and Ga at 400 eV": 13.9, "P and Ga_d at 400 eV": 3.4, "P_h and Ga_sv_GW at 900 eV": -0.4}}, {"distance_Å": 1.5, "all_electrons_eV": 4.777, "VASP_eV": {"P and Ga at 400 eV": 5.595, "P and Ga_d at 400 eV": 4.938, "P_h and Ga_sv_GW at 900 eV": 4.727}, "error_in_%": {"P and Ga at 400 eV": 17.1, "P and Ga_d at 400 eV": 3.4, "P_h and Ga_sv_GW at 900 eV": -1.0}}, {"distance_Å": 1.6, "all_electrons_eV": 1.652, "VASP_eV": {"P and Ga at 400 eV": 2.134, "P and Ga_d at 400 eV": 1.692, "P_h and Ga_sv_GW at 900 eV": 1.611}}, {"distance_Å": 1.8, "all_electrons_eV": -1.694, "VASP_eV": {"P and Ga at 400 eV": -1.526, "P and Ga_d at 400 eV": -1.721, "P_h and Ga_sv_GW at 900 eV": -1.716}}, {"distance_Å": 2.0, "all_electrons_eV": -2.94, "VASP_eV": {"P and Ga at 400 eV": -2.881, "P and Ga_d at 400 eV": -2.952, "P_h and Ga_sv_GW at 900 eV": -2.95}}]}, "run_times": ["a free atom's levels in PySCF, in r²SCAN and then Hartree–Fock, to choose its frozen core, 2 runs (1 atoms): 3 s each on 16 vCPUs (AMD EPYC).", "all-electron runs of a free atom in PySCF: a search of its configurations in r²SCAN, and then LDA, PBE0, ωB97M-V, Hartree–Fock, MP2 and CCSD(T), 2 runs (1 atoms): 10 to 21 s each on 16 vCPUs (AMD EPYC).", "all-electron runs of the pair at each distance in PySCF: a search of its configurations in r²SCAN, and then LDA, PBE0, ωB97M-V, Hartree–Fock, MP2 and CCSD(T) (2 atoms): 1,339 s on 32 vCPUs (AMD EPYC).", "a search of the pair's configurations, in all-electron Hartree–Fock in PySCF (2 atoms): 207 s on 16 vCPUs (AMD EPYC).", "all-electron r²SCAN single points without spin in PySCF, of the pair and its atoms (2 atoms): 54 s on 16 vCPUs (AMD EPYC)."]}